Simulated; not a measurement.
{"formula": "ZrPt2", "space_group": "Pnma", "property": "Bader charges", "method": {"name": "r²SCAN, with Bader's analysis of the density", "program": "our DFT code", "known_error": "In our tests on over 100 crystals, our DFT code's and VASP's mean charges of an element differed by 0.01 e in the median, and by about 0.3 e at most, in perchlorates, where our DFT code's match a calculation with all the electrons."}, "notes": ["Sites are numbered by element in the order of the structure's list, and are given only where an element's atoms differ by 0.05 e or more.", "A Bader charge is not an oxidation state: in a salt it's usually smaller, and in an alloy it also counts how the atoms share the space.", "Our own script averages the atoms' charges, and gives any maximum of the density on a bond between two like atoms of a non-metal or metalloid to those atoms.", "Electrons between the atoms, as in an electride, count as an atom's unless the density has a maximum there.", "The values leave out spin–orbit coupling."], "values": {"mean_charges_e": {"Zr": 1.88, "Pt": -0.94}, "charges_of_unlike_sites_e": {"Pt1": -0.9, "Pt2": -0.98}, "mean_basin_volumes_Å3": {"Zr": 12.0, "Pt": 19.7}}, "structure": {"cell": {"a": 5.725, "b": 4.141, "c": 8.674}, "sites": [["Zr", "4c", 0.1587, 0.25, 0.1058], ["Pt", "4c", 0.121, 0.25, 0.7656], ["Pt", "4c", 0.148, 0.25, 0.4281]], "relaxed_in": "r²SCAN", "starting_structure": "a calculated one from the Alexandria database"}, "ground_state": {"method": "r²SCAN", "program": "our DFT code", "energy_above_hull_meV_per_atom": 60, "magnetic_order": "none"}, "run_times": {"this_property": ["Our DFT code, r²SCAN single point with Bader charges (12 atoms, 432 k-points): 48 s on 4 vCPUs (Intel Xeon)."]}}